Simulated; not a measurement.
{"formula": "Ti2Fe2Rh2InAl", "space_group": "P-4m2", "property": "relaxed structure and formation energy", "method": {"name": "r²SCAN", "program": "dft", "known_error": "On magnetic metals in our tests, it missed measured formation enthalpies by 0.08 eV per atom and volumes by 2% on average. Its competing phases and elements may have used any of our builds. Put on one zero, their energies agreed within 0.13 meV per atom in nine of ten, but about one magnetic run in fifty ended in another state."}, "notes": ["A learned potential took the relaxation's first steps, and DFT finished it. No distortion of lower symmetry was looked for, except any that an order of spins or orbitals brings, so the crystal may be unstable against one.", "The hull is built from a list of measured and predicted phases of these elements, in the same method. Most of those were relaxed by a learned potential and then loosely by DFT, which in a few left the potential's cell as it was.", "In our tests the cohesive energies of 22 transition metals missed by 0.4 eV per atom on average, and a compound carries its elements' errors in proportion.", "The states at the Fermi level are averaged over about 0.1 eV.", "A label such as Ti1 counts that element's sites, in the structure's order.", "Our list of phases has no other structure of this formula, so none was compared.", "r²SCAN puts the magnetic metals Cr, Fe and Co too low in energy beside many of their compounds, so one that has been made can seem unstable, most of all where that element is among its competing phases. In our tests, the formation energies of CoSb, Co₂P, Zr₂Co, HfCo₂, FeGe, FeSi and Cr₃Si lay about 0.1 to 0.2 eV per atom above measured ones, but those of Pt's alloys with Cr or Fe (CrPt₃, FePt, FePt₃ and Fe₃Pt) lay about as far below.", "r²SCAN can give a metal moments that are too large, or that the real one lacks, and can choose the wrong order."], "values": {"formation_energy_eV_per_atom": -0.53, "energy_above_hull_meV_per_atom": 101, "cohesive_energy_eV_per_atom": 4.98, "band_gap_eV": 0.0, "states_at_fermi_level_per_eV_per_atom": 0.35, "unenhanced_sommerfeld_coefficient_mJ_per_K2_per_mol_of_atoms": 0.82, "density_g_per_cm3": 7.97, "volume_Å3_per_atom": 14.45, "magnetic_order": "antiferromagnetic", "kind_of_order_is_decided_in_this_method": true, "net_moment_μB_per_formula_unit": 0.0, "dimensions_of_bonding": 3, "is_polar": false, "nearest_neighbours_Å": {"Rh–Al": 2.59, "Ti–Rh": 2.59, "Ti–Fe": 2.62, "Fe–In": 2.69}, "neighbours": {"Ti1": "4 Fe at 2.69 Å, 4 Rh at 2.73 Å, 2 Al at 3.05 Å and 4 In at 3.08 Å", "Ti2": "4 Rh at 2.59 Å, 4 Fe at 2.62 Å, 2 In at 3.05 Å and 4 Al at 3.08 Å", "Fe": "4 Ti (2 at 2.62 and 2 at 2.69 Å), 2 Al at 2.62 Å, 2 In at 2.69 Å and 5 Rh (1 at 2.87 and 4 at 3.08 Å)", "Rh": "4 Ti (2 at 2.59 and 2 at 2.73 Å), 2 Al at 2.59 Å, 2 In at 2.73 Å and 5 Fe (1 at 2.87 and 4 at 3.08 Å)", "In": "4 Fe at 2.69 Å, 4 Rh at 2.73 Å and 6 Ti (2 at 3.05 and 4 at 3.08 Å)", "Al": "4 Rh at 2.59 Å, 4 Fe at 2.62 Å and 6 Ti (2 at 3.05 and 4 at 3.08 Å)"}, "lowest_mixture_of_other_formulas": [{"formula": "Rh2TiAl", "space_group": "I4/mmm", "share_of_atoms": 0.5, "formation_energy_eV_per_atom": -1.077, "structure_is_from": "OQMD"}, {"formula": "TiFe2", "space_group": "Fd-3m", "share_of_atoms": 0.225, "formation_energy_eV_per_atom": -0.218, "structure_is_by_analogy": true}, {"formula": "Ti2In5", "space_group": "P4/mbm", "share_of_atoms": 0.175, "formation_energy_eV_per_atom": -0.251, "structure_is_from": "the Materials Project"}, {"formula": "Fe", "share_of_atoms": 0.1}], "energy_above_that_mixture_meV_per_atom": 101}, "structure": {"cell": {"a": 4.354, "c": 6.099}, "sites": [["Ti", "1a", 0, 0, 0], ["Ti", "1c", 0.5, 0.5, 0.5], ["Fe", "2g", 0, 0.5, 0.26], ["Rh", "2g", 0, 0.5, 0.7298], ["In", "1b", 0.5, 0.5, 0], ["Al", "1d", 0, 0, 0.5]], "relaxed_in": "r²SCAN", "before_relaxation": {"source": "a calculated one from the Open Quantum Materials Database", "space_group": "P-4m2", "cell": {"a": 4.288, "c": 6.104}, "sites": [["Ti", "1a", 0, 0, 0], ["Ti", "1c", 0.5, 0.5, 0.5], ["Fe", "2g", 0, 0.5, 0.2601], ["Rh", "2g", 0, 0.5, 0.7356], ["In", "1b", 0.5, 0.5, 0], ["Al", "1d", 0, 0, 0.5]]}}, "notes_on_the_results": {"notes": ["The formation energy is relative to ω-Ti (lower in r²SCAN than its usual form), ferromagnetic bcc Fe, fcc Rh, tetragonal In and fcc Al.", "The TiFe₂ in the mixture lies 7 meV per atom below a measured form, which is in space group P6_3/mmc (COD 1539904)."]}, "run_times": {"relaxation_and_ground_state": ["The learned potential PET-OMat, first guess at the structure, which DFT may not use (8 atoms): 9 s on 4 vCPUs (AMD EPYC).", "r²SCAN single point, 9 runs: from 10 s (8 atoms, 392 k-points, light settings) to 43 s (16 atoms, 196 k-points, spin-polarised, light settings) on 4 vCPUs, summing to 4.3 min.", "r²SCAN single point, 6 runs (spin-polarised): from 14 s (16 atoms, 196 k-points, light settings) to 24 s (8 atoms, 768 k-points) on 16 vCPUs (AMD EPYC), summing to 2.0 min.", "r²SCAN relaxation, 5 runs (8 atoms, spin-polarised): from 17 s (294 k-points, 6 steps) to 23 s (360 k-points, 5 steps) on 16 vCPUs, summing to 1.7 min.", "r²SCAN single point, 5 runs (8 atoms, spin-polarised, light settings): from 50 s (384 k-points) to 82 s (400 k-points) on 4 vCPUs, summing to 5.3 min.", "r²SCAN single point with band energies (8 atoms, 768 k-points, bands at 318 k-points, spin-polarised): 30 s on 16 vCPUs (AMD EPYC).", "Together these used 1.7 vCPU-hours."]}}